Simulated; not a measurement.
{"formula": "AgIn3As2S2", "space_group": "P-4m2", "property": "lattice thermal conductivity", "of": {"temperature_K": 300}, "method": {"name": "the phonons' Boltzmann equation with three-phonon, four-phonon and isotope scattering, and wave-like tunnelling between branches, on forces from r²SCAN+rVV10", "program": "The DFT code, phono3py 4.13 and FourPhonon 1.3, with our own scripts for the force constants", "known_error": "In our test of r²SCAN near 300 K on 44 crystals that are bonded in three dimensions, it lay typically 13% above single crystals' measured values and 50% above polycrystals', and one in ten was off by a factor of 2."}, "notes": ["The crystal is taken as perfectly ordered, and any mixing of its elements on one kind of site, as in a solid solution, would usually lower the conductivity, and greatly if their masses differ widely.", "The conductivity is a mean over directions, for the perfect lattice as it is at 0 K, whether or not that survives to this temperature.", "The force constants were fitted to the forces in 140 randomly displaced supercells, without the long-range forces of Born charges, for which the crystal's gap in r²SCAN+rVV10 is too narrow.", "The strongest bonds set the cubic forces' share, which says little of a loosely held atom.", "The carriers' medians are weighted by the heat that each mode carries, and that of the free path needn't be the product of the other two. These medians follow whichever modes still carry the heat, so more scattering can raise them.", "The carriers' speed along a direction is only its part that way, and the figures that name no direction are of the mean.", "Branches are counted from the lowest at each wavevector.", "The phonons' mesh has 1,445 wavevectors, and a listed mode's share of the heat is that of all its equivalent wavevectors together. The modes nearest Γ also stand for the longer waves that the mesh misses, so their shares, and those of the lowest frequencies, depend on the mesh. The four-phonon rates are sampled at random, so the lifetime and share of a mode that is scattered mostly that way can be far off.", "Tunnelling between branches is in the conductivity, and is left out of the shares of the heat and of the medians.", "The grains' walls are taken to scatter every phonon. The values by axis within one grain have the bulk crystal's tunnelling.", "An element's sites are numbered in the order in which the structure lists them.", "Wavevectors q are in the reciprocal axes of the conventional cell.", "The remaining notes are on the crystal's structure and ground state.", "r²SCAN+rVV10 puts Cu's and Ag's filled d levels too high, so such a compound's gap is typically 0.6 to 1.1 eV too narrow, and can close."], "caution": "Some of these results are doubtful; see the notes after them.", "values": {"conductivity_W_per_m_K": 1.7, "conductivity_by_axis_W_per_m_K": {"a": 2.3, "b": 2.3, "c": 0.64}, "isotopically_pure_conductivity_W_per_m_K": 1.7, "conductivity_in_100_nm_grains_W_per_m_K": 1.4, "conductivity_by_axis_within_one_100_nm_grain_W_per_m_K": {"a": 1.9, "b": 1.9, "c": 0.4}, "frequency_below_which_heat_is_carried_in_100_nm_grains_cm-1": {"50%": 53, "90%": 131}, "percent_of_heat_by_the_lowest_three_branches_in_100_nm_grains": 24, "lattice_thermal_diffusivity_mm2_per_s": 1.2, "isochoric_heat_capacity_MJ_per_m3_K": 1.49, "heat_carriers": {"median_free_path_nm": 11, "median_speed_km_per_s": 1.5, "median_lifetime_ps": 8.4, "percent_of_heat_capacity_that_carries_half_the_heat": 3.7}, "heat_carriers_along_the_best_direction": {"median_speed_km_per_s": 1.3, "median_lifetime_ps": 8.1, "percent_of_heat_capacity_that_carries_half_the_heat": 2.6}, "heat_carriers_along_the_worst_direction": {"median_speed_km_per_s": 1.5, "median_lifetime_ps": 48, "percent_of_heat_capacity_that_carries_half_the_heat": 0.04}, "frequency_below_which_heat_is_carried_cm-1": {"50%": 49, "90%": 124}, "percent_of_heat_by_frequency_cm-1": {"0 to 20": 18, "20 to 40": 16, "40 to 60": 34, "60 to 80": 11, "80 to 100": 5, "100 to 120": 4, "120 to 140": 5, "140 to 160": 3, "over 160": 3}, "percent_of_heat_by_branch": {"1": 13, "2": 9, "3": 11, "4": 11, "5": 10, "6": 7, "7 to 24": 38}, "modes_that_carry_the_most_heat": [{"branch": 1, "at": "q = (1/17, 0, 0)", "equivalent_wavevectors": 4, "frequency_cm-1": 7, "speed_km_per_s": 1.5, "lifetime_ps": 350, "percent_of_heat": 4.5}, {"branch": 3, "at": "q = (1/17, 0, 0)", "equivalent_wavevectors": 4, "frequency_cm-1": 20, "speed_km_per_s": 4.0, "lifetime_ps": 27, "percent_of_heat": 2.5}, {"branch": 3, "at": "q = (0, 0, 1/5)", "equivalent_wavevectors": 2, "frequency_cm-1": 21, "speed_km_per_s": 3.7, "lifetime_ps": 51, "percent_of_heat": 2.5}, {"branch": 1, "at": "q = (1/17, 0, 1/5)", "equivalent_wavevectors": 8, "frequency_cm-1": 12, "speed_km_per_s": 1.6, "lifetime_ps": 85, "percent_of_heat": 2.5}, {"branch": 2, "at": "q = (2/17, 1/17, 0)", "equivalent_wavevectors": 8, "frequency_cm-1": 21, "speed_km_per_s": 2.1, "lifetime_ps": 32, "percent_of_heat": 1.2}, {"branch": 2, "at": "q = (1/17, 0, 0)", "equivalent_wavevectors": 4, "frequency_cm-1": 9, "speed_km_per_s": 2.0, "lifetime_ps": 52, "percent_of_heat": 1.1}, {"branch": 6, "at": "q = (2/17, 1/17, 1/5)", "equivalent_wavevectors": 16, "frequency_cm-1": 48, "speed_km_per_s": 2.1, "lifetime_ps": 15, "percent_of_heat": 1.1}, {"branch": 3, "at": "q = (1/17, 1/17, 0)", "equivalent_wavevectors": 4, "frequency_cm-1": 25, "speed_km_per_s": 3.5, "lifetime_ps": 17, "percent_of_heat": 1.1}], "heat_capacity_weighted_anharmonic_linewidth_percent_of_frequency": 2.7, "that_linewidth_without_four_phonon_scattering_percent": 1.6, "cubic_forces_at_classical_thermal_displacements_percent_of_harmonic": 21, "four_phonon_percent_of_heat_carrying_phonons_scattering": 35, "tunnelling_percent_of_conductivity": 5}, "structure": {"cell": {"a": 4.205, "c": 11.831}, "sites": [["Ag", "1a", 0, 0, 0], ["In", "1d", 0, 0, 0.5], ["In", "2f", 0.5, 0.5, 0.2386], ["As", "2g", 0, 0.5, 0.3689], ["S", "2g", 0, 0.5, 0.8788]], "relaxed_in": "r²SCAN+rVV10", "starting_structure": "a calculated one, made by putting other elements into a structure from the Materials Project or the Crystallography Open Database and relaxing it with the learned potential PET-OMat"}, "ground_state": {"method": "r²SCAN+rVV10", "program": "dft", "energy_above_hull_meV_per_atom": 42, "magnetic_order": "none"}, "notes_on_the_results": {"notes": ["The conductivity would be 76% higher without four-phonon scattering, and 3% lower in the relaxation-time approximation. The rise without four-phonon scattering is more than those collisions' share suggests, partly since it rests on modes with little other scattering, which are sampled coarsely.", "Our own correction for the longest sound waves, which phono3py's mesh samples poorly, gives 7% of the conductivity.", "Tunnelling isn't calculated again for the mean values without four-phonon scattering, with one isotope of each element and in grains, but is held at 0.09 W/(m K).", "By the fitted force constants, the lowest optical mode at Γ is 31 cm⁻¹, moving the atoms mostly perpendicular to c, with 68% of its kinetic energy on Ag, 17% on In (13% on In2) and 11% on S; and the lowest mode of the waves that double the cell, at Z, is 19 cm⁻¹, moving the atoms mostly perpendicular to c, with 41% of its kinetic energy on In (27% on In2 and 14% on In1), 33% on Ag and 19% on As. Under 40 cm⁻¹ the fit can be off by tens of cm⁻¹, and can hide a weak instability.", "The fitted force constants give no imaginary phonon.", "Its harmonic spectrum, by frozen waves, leaves it unsettled whether any mode is imaginary."]}, "run_times": {"this_property": ["Drawing of randomly displaced supercells: 1 s on 4 vCPUs (AMD EPYC).", "r²SCAN+rVV10 single point, 115 runs: from 25 s (32 atoms, 18 k-points) to 7.1 min (40 atoms, 18 k-points) on 4 vCPUs, summing to 2.2 h.", "r²SCAN+rVV10 single point, 27 runs: from 11 s (24 atoms, 30 k-points) to 57 s (40 atoms, 24 k-points) on 16 vCPUs, summing to 9.0 min.", "r²SCAN+rVV10 single point, 2 runs (40 atoms): 3 s (24 k-points) and 3 s (18 k-points) on one H100 GPU.", "phono3py and FourPhonon, phonon Boltzmann transport with three-phonon scattering and randomly sampled four-phonon processes, after a fit of force constants to given forces (8 atoms, 1,445 three-phonon q-points): 5.1 min on 16 vCPUs (AMD EPYC).", "Together these used 13 vCPU-hours and 7 s of an H100."]}}